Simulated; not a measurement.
{"series": "Loss of H from MH2(NEtMe) as a radical, in the gas", "what_changes": "the central atom, M", "about": "These values are gathered from the members' own records, and the series may have further members that aren't given here. A pair of members is compared in the methods that have both. The methods disagree on it if two put it in opposite orders, each by more than any stated margin, and it's otherwise too close to tell if one is within that margin. Signs are counted likewise. A percentage is null where the mean size is within the margin. Agreement between methods doesn't show that they're right.", "quantities": [{"quantity": "the reaction's enthalpy at 298 K, in kJ/mol", "methods_and_checks": ["Single points, in Gaussian bases, on PBE0-D3(BJ) structures, with shared vibrational and spin–orbit terms. CCSD(T) is in a triple-zeta basis, with MP2's correction to quadruple zeta. A member may never have been made. The check that follows covers only the members that are marked as within it. On 36 measured main-group bond enthalpies (nearly all to H, halogens or alkyls, and none of them to Ga or In), ωB97M-V is off by a mean of 10 kJ/mol (3.1%), and passes the marks that were set beforehand."], "members": [{"member": "BH2(NEtMe)", "ωB97M-V": 449.8, "PBE0-D3(BJ)": 426.1, "r²SCAN-D4": 422.1, "ωB97M(2)": 445.8, "CCSD(T)": 443.7}, {"member": "AlH2(NEtMe)", "ωB97M-V": 367.3, "PBE0-D3(BJ)": 336.4, "r²SCAN-D4": 339.2, "ωB97M(2)": 361.4, "CCSD(T)": 360.4}, {"member": "GaH2(NEtMe)", "ωB97M-V": 342.9, "PBE0-D3(BJ)": 328.0, "r²SCAN-D4": 330.2, "ωB97M(2)": 344.4, "CCSD(T)": 347.3}, {"member": "InH2(NEtMe)", "ωB97M-V": 304.6, "PBE0-D3(BJ)": 287.6, "r²SCAN-D4": 287.4, "ωB97M(2)": 301.3, "CCSD(T)": 301.9}], "agreement": {"margin": 4.0, "all methods": {"on_each_member's_sign": {"agree": 4, "disagree": 0}, "on_each_pair's_order": {"agree": 6, "disagree": 0}}, "PBE0-D3(BJ) against ωB97M-V": {"on_each_member's_sign": {"agree": 4, "disagree": 0}, "on_each_pair's_order": {"agree": 6, "disagree": 0}, "mean_difference": -21.6, "mean_absolute_difference_as_percent_of_the_mean_size": 5.9, "mean_absolute_difference_in_changes_between_members_as_percent_of_their_mean_size": 11.9}, "r²SCAN-D4 against ωB97M-V": {"on_each_member's_sign": {"agree": 4, "disagree": 0}, "on_each_pair's_order": {"agree": 6, "disagree": 0}, "mean_difference": -21.4, "mean_absolute_difference_as_percent_of_the_mean_size": 5.9, "mean_absolute_difference_in_changes_between_members_as_percent_of_their_mean_size": 12.3}, "ωB97M(2) against ωB97M-V": {"on_each_member's_sign": {"agree": 4, "disagree": 0}, "on_each_pair's_order": {"agree": 6, "disagree": 0}, "mean_difference": -2.93, "mean_absolute_difference_as_percent_of_the_mean_size": 1.0, "mean_absolute_difference_in_changes_between_members_as_percent_of_their_mean_size": 5.0}, "CCSD(T) against ωB97M-V": {"on_each_member's_sign": {"agree": 4, "disagree": 0}, "on_each_pair's_order": {"agree": 6, "disagree": 0}, "mean_difference": -2.83, "mean_absolute_difference_as_percent_of_the_mean_size": 1.4, "mean_absolute_difference_in_changes_between_members_as_percent_of_their_mean_size": 8.1}}}, {"quantity": "the length of the bond that breaks, in Å", "methods_and_checks": ["Relaxed in PBE0-D3(BJ), in the DFT code. On 33 measured gas-phase bond lengths, PBE0-D3(BJ) is off by a mean of 0.009 Å (0.5%), and passes the marks that were set beforehand."], "members": [{"member": "BH2(NEtMe)", "PBE0-D3(BJ)": 1.197}, {"member": "AlH2(NEtMe)", "PBE0-D3(BJ)": 1.583}, {"member": "GaH2(NEtMe)", "PBE0-D3(BJ)": 1.547}, {"member": "InH2(NEtMe)", "PBE0-D3(BJ)": 1.718}]}]}